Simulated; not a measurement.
{"formula": "Rb2KCdH5", "space_group": "I4/mcm", "property": "relaxed structure and formation energy", "method": {"name": "r²SCAN", "program": "dft", "known_error": "On compounds other than oxides and halides in our tests, it missed measured formation enthalpies by 0.06 eV per atom and volumes by 1.6% on average. Its competing phases and elements may have used any of our builds. Put on one zero, their energies agreed within 0.13 meV per atom in nine of ten, but about one magnetic run in fifty ended in another state."}, "notes": ["A learned potential took the relaxation's first steps, and DFT finished it. No distortion of lower symmetry was looked for, except any that an order of spins or orbitals brings, so the crystal may be unstable against one.", "The hull is built from a list of measured and predicted phases of these elements, in the same method. Most of those were relaxed by a learned potential and then loosely by DFT, which in a few left the potential's cell as it was.", "The formation energy leaves out zero-point energy, which matters with so much hydrogen.", "A label such as H1 counts that element's sites, in the structure's order.", "The formation energy is relative to bcc Rb, bcc K, hcp Cd and H₂ molecules.", "Our list of phases has no other structure of this formula, so none was compared.", "The gap in r²SCAN is typically 20 to 30% too narrow, by our tests."], "values": {"formation_energy_eV_per_atom": -0.237, "energy_above_hull_meV_per_atom": 14, "cohesive_energy_eV_per_atom": 1.91, "band_gap_eV": 3.64, "gap_is_direct": true, "least_direct_gap_eV": 3.64, "density_g_per_cm3": 2.91, "volume_Å3_per_atom": 20.74, "magnetic_order": "none", "dimensions_of_bonding": 3, "is_polar": false, "nearest_neighbours_Å": {"Cd–H": 1.82, "Rb–H": 2.85, "K–H": 3.0}, "neighbours": {"Rb": "8 H (2 at 2.85, 2 at 2.90 and 4 at 3.13 Å)", "K": "10 H (2 at 3.00 and 8 at 3.27 Å)", "Cd": "4 H at 1.82 Å [CdH₄ tetrahedron]", "H1": "4 Rb at 2.90 Å and 2 K at 3.00 Å", "H2": "1 Cd at 1.82 Å, 3 Rb (1 at 2.85 and 2 at 3.13 Å) and 2 K at 3.27 Å"}, "shortest_distances_of_other_pairs_Å": {"Rb–Cd": 3.61, "K–Cd": 3.94}, "lowest_mixture_of_other_formulas": [{"formula": "Rb3CdH5", "space_group": "I4/mcm", "share_of_atoms": 0.5, "formation_energy_eV_per_atom": -0.248, "structure_is_by_analogy": true}, {"formula": "RbK2CdH5", "space_group": "I4/mcm", "share_of_atoms": 0.5, "formation_energy_eV_per_atom": -0.254, "structure_is_from": "Alexandria"}], "energy_above_that_mixture_meV_per_atom": 14}, "structure": {"cell": {"a": 7.887, "c": 12.005}, "sites": [["Rb", "8h", 0.1796, 0.6796, 0], ["K", "4a", 0, 0, 0.25], ["Cd", "4b", 0, 0.5, 0.25], ["H", "4c", 0, 0, 0], ["H", "16l", 0.1312, 0.6312, 0.3407]], "relaxed_in": "r²SCAN", "before_relaxation": {"source": "a calculated one from the Alexandria database", "space_group": "I4/mcm", "cell": {"a": 7.887, "c": 12.027}, "sites": [["Rb", "8h", 0.1809, 0.6809, 0], ["K", "4a", 0, 0, 0.25], ["Cd", "4b", 0, 0.5, 0.25], ["H", "4c", 0, 0, 0], ["H", "16l", 0.1322, 0.6322, 0.3412]]}}, "notes_on_the_results": {"notes": ["No moments survive from a start with parallel spins.", "The band gap is direct, at Γ."]}, "run_times": {"relaxation_and_ground_state": ["The learned potential PET-MAD, first guess at the structure, which DFT may not use (18 atoms): 9 s on 4 vCPUs (AMD EPYC).", "r²SCAN single point, 2 runs (18 atoms): 17 s (3×3×3 k-mesh, spin-polarised) and 18 s (5×5×5 k-mesh) on 4 vCPUs (Intel Xeon).", "r²SCAN relaxation (18 atoms, 3×3×3 k-mesh, 5 steps): 20 s on 4 vCPUs (Intel Xeon).", "r²SCAN single point with band energies, 2 runs (18 atoms, 3×3×3 k-mesh): 11 s (bands at 3 k-points) and 19 s (bands at 28 k-points) on 4 vCPUs (Intel Xeon).", "Together these used 6.3 vCPU-minutes."]}}